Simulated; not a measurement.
{"material": "amorphous SiO₂/largely crystalline HfO₂ with an oxide layer of 75% V and 25% La", "family": "dipole layers between amorphous silica and largely crystalline hafnia", "design": {"dopant": "La", "codopant": "V", "share": 75}, "added_cations_1e14_per_cm2": {"La": 1.81, "V": 5.44}, "method": "Learned potentials made this structure. NEP89 quenched the two films, and PET-MAD relaxed them, and then, with every mass set to 25 u, melted the middle of the stack at 5000 K, held it at 3200 K for 4.5 ps, cooled it to 1400 K in 9 ps and then to 100 K, and relaxed it. r²SCAN at 500 eV (PAW, Γ point, dipole correction) then relaxed it for up to 12 steps, towards 0.12 eV/Å. Atoms tagged 0 stayed where the potentials put them, and those tagged 2 moved as one body. The undoped stacks' and crystalline oxides' values were calculated beforehand in the DFT code, with the same PAW files. A threshold shift is the vacuum step of a blank, which is the same stack with a layer of HfO₂, less this stack's.", "check_against_measurements": "This method missed its check: for six elements, differences between mean shifts were 0.32 V off, where 0.25 was allowed and predicting no change gives 0.44. That supports a large change's direction, and not its size. The other quantities are unchecked. No measured shift was compared for V.", "limits": "There is no silicon channel, gate metal or fixed charge, and the layer was put at the interface by hand. The potentials have no explicit long-range electrostatics. PET-MAD's energies favour large dipoles more than r²SCAN's do, so it probably exaggerates differences between layers. The slab's free faces can set its gap. The melt's height is fixed by an assumed volume for each oxide, which the added thickness mostly repeats.", "note": "This is one small glass. Its step scatters from glass to glass by 0.6 to 1.2 V, depending on the layer, so only the mean of many is a prediction. A state's shares are as the DFT code divides it among the atoms, and another division would give other shares.", "zero_of_the_shifts": "The blank only adds HfO₂ to HfO₂, which should shift nothing, yet its vacuum step lies 0.26 ± 0.05 V from that of the stack with no layer, for an unknown cause. So the zero of these shifts is unsure by about that much, and those from the blank were mostly more negative than the measured ones.", "threshold_shift_of_all_cells_V": {"mean": -0.343, "standard_error": 0.073, "cells": 127, "mean_from_the_stack_with_no_layer": -0.077}, "r2SCAN": {"vacuum_step_hafnia_less_silica_eV": -1.458, "slab_gap_eV": 1.633, "highest_filled_state_shares": {"O": 0.94, "Si": 0.0, "Hf": 0.06, "La": 0.0, "V": 0.0}, "lowest_empty_state_shares": {"O": 0.24, "Si": 0.0, "Hf": 0.03, "La": 0.0, "V": 0.72}, "threshold_shift_V": 0.355, "largest_force_left_eV_per_angstrom": 0.091, "dopants": {"La": {"effective_coordination_number": 6.44, "oxygen_bond_angstrom": 2.455, "share_of_its_oxygens_on_Si": 0.14, "share_of_its_oxygens_on_Hf": 0.79}, "V": {"effective_coordination_number": 4.18, "oxygen_bond_angstrom": 1.742, "share_of_its_oxygens_on_Si": 0.2, "share_of_its_oxygens_on_Hf": 0.68}}, "Si_O_Si_bridges": 45, "oxygens_on_one_Si": 6, "O_O_bonds": 0}, "structure_from_the_learned_potentials": {"cell_angstrom": [10.5, 10.5, 30.0], "elements": "O Si O Si O O Si Si O Si O Si O O O O Si O O O O Si Si O O O Si O O O O O Si O O O O Si O O O O Si O O Si Si Si O O O Si O O Si O O O O O O Si Si O O O O O Si Si Si Si O O O O O Hf O Hf O Hf O O O O Hf O O O Hf O O O Hf Hf O O O O O Hf O O O Hf O O O O O Hf Hf Hf Hf Hf Hf O O Hf O O O O Hf Hf O Hf O O Hf O Hf O O O O Hf Hf Hf O O O O O La O O O O V O V V V O O O O O O O O O O O V La O V", "tags": "11000111100000111010100001100110101010001001010000001100100111111111110012121112111122121221121111122122122212211212212221221212222211112212121111111111111111111111111111", "positions_angstrom": [[2.944, 0.191, 12.545], [7.042, 2.129, 11.251], [5.775, 4.204, 5.586], [0.482, 7.724, 6.229], [7.397, 4.171, 7.596], [2.826, 3.765, 9.989], [5.605, 10.28, 10.912], [4.889, 6.099, 12.266], [6.976, 3.4, 12.215], [7.151, 4.893, 6.149], [1.87, 5.605, 8.465], [2.647, 4.184, 8.475], [4.549, 8.046, 6.487], [10.038, 4.964, 7.461], [7.064, 2.555, 9.691], [7.14, 5.233, 10.371], [6.38, 6.541, 9.822], [0.224, 9.252, 5.685], [7.562, 7.654, 9.746], [6.677, 8.81, 7.6], [0.23, 6.336, 19.885], [1.114, 0.074, 6.138], [10.056, 5.0, 5.83], [2.691, 8.866, 8.39], [0.391, 0.531, 7.506], [1.243, 4.922, 11.849], [2.61, 4.092, 11.551], [0.072, 7.45, 7.805], [1.223, 1.496, 5.356], [10.184, 5.866, 9.96], [9.618, 9.544, 11.328], [8.544, 4.627, 5.325], [2.955, 9.538, 9.844], [0.797, 4.043, 5.349], [2.521, 2.589, 12.115], [3.434, 2.932, 5.641], [6.975, 10.102, 10.056], [5.918, 7.465, 7.118], [4.088, 4.281, 7.74], [10.306, 6.548, 5.347], [4.052, 7.139, 13.15], [8.363, 1.619, 7.691], [0.286, 5.98, 8.485], [0.497, 1.15, 12.095], [2.669, 10.062, 6.191], [9.823, 8.626, 12.661], [9.507, 0.617, 8.313], [7.537, 9.067, 8.946], [5.611, 6.534, 8.411], [2.092, 7.518, 6.177], [8.942, 9.605, 8.418], [4.738, 3.371, 6.543], [8.332, 1.324, 11.817], [9.874, 1.193, 9.766], [7.131, 2.637, 8.081], [1.788, 3.089, 7.603], [9.035, 5.048, 12.2], [5.706, 2.26, 7.314], [6.842, 6.506, 6.181], [10.436, 7.203, 12.219], [5.684, 1.284, 11.48], [9.682, 0.656, 11.264], [7.445, 4.902, 11.939], [5.154, 6.821, 10.836], [6.392, 5.777, 12.836], [3.943, 4.792, 12.124], [4.504, 10.007, 9.782], [2.138, 0.466, 10.093], [2.062, 1.124, 11.581], [10.368, 5.749, 11.565], [1.808, 2.898, 5.965], [3.081, 8.616, 6.825], [1.689, 2.681, 20.633], [2.021, 8.974, 24.671], [0.447, 9.193, 19.904], [5.521, 8.972, 24.667], [4.201, 6.567, 16.827], [7.294, 6.185, 20.459], [1.195, 6.692, 15.813], [3.772, 2.575, 24.233], [1.064, 0.77, 18.486], [3.471, 1.818, 20.586], [3.259, 7.839, 20.183], [3.652, 2.562, 18.472], [3.774, 4.044, 22.842], [7.273, 4.043, 22.851], [9.627, 0.666, 16.989], [2.03, 6.531, 24.615], [8.49, 10.099, 15.669], [0.271, 4.047, 22.854], [7.271, 2.57, 24.237], [5.977, 4.053, 16.796], [6.096, 0.021, 20.824], [9.021, 6.53, 24.622], [5.171, 4.005, 18.743], [0.186, 0.9, 20.399], [3.75, 9.233, 17.478], [6.228, 2.052, 18.352], [2.206, 5.325, 21.049], [2.025, 3.723, 24.663], [7.275, 1.318, 22.651], [0.399, 4.267, 20.232], [3.78, 6.572, 22.657], [0.264, 1.321, 22.656], [8.934, 5.023, 21.037], [5.524, 5.161, 23.139], [0.269, 9.293, 22.857], [7.274, 6.571, 22.66], [7.003, 4.597, 19.305], [3.77, 9.292, 22.85], [9.019, 3.722, 24.671], [1.914, 2.612, 17.256], [4.622, 0.685, 17.529], [3.773, 7.823, 24.244], [5.418, 8.026, 17.344], [0.271, 7.826, 24.25], [9.021, 5.162, 23.147], [2.067, 0.118, 21.002], [5.522, 1.278, 24.603], [7.271, 7.823, 24.247], [3.77, 1.317, 22.651], [6.439, 7.566, 19.086], [7.273, 9.29, 22.852], [5.523, 6.528, 24.616], [2.458, 5.789, 17.21], [0.27, 2.574, 24.241], [8.917, 0.164, 21.083], [5.522, 10.406, 23.134], [0.273, 6.573, 22.665], [9.019, 8.974, 24.675], [2.02, 10.41, 23.14], [5.519, 3.72, 24.664], [7.315, 9.592, 19.654], [8.428, 2.305, 16.64], [8.705, 0.268, 18.68], [0.47, 1.859, 16.069], [2.019, 1.282, 24.608], [9.02, 10.41, 23.14], [2.364, 9.461, 19.081], [2.024, 5.163, 23.141], [5.828, 1.402, 15.898], [9.017, 1.279, 24.614], [5.114, 3.008, 20.556], [3.733, 5.453, 19.054], [9.257, 7.511, 15.565], [7.473, 2.344, 20.558], [5.314, 9.353, 12.233], [2.76, 8.575, 11.15], [6.545, 8.112, 15.668], [6.209, 9.874, 17.941], [10.054, 7.773, 19.542], [0.508, 9.523, 16.419], [3.615, 6.275, 20.657], [8.077, 8.577, 15.032], [3.702, 8.844, 12.766], [1.5, 7.677, 18.044], [9.732, 2.648, 19.938], [3.34, 9.13, 14.346], [0.253, 9.325, 13.727], [8.546, 7.916, 20.428], [8.274, 8.479, 13.29], [1.163, 4.321, 18.373], [9.428, 7.72, 17.934], [3.88, 0.26, 19.392], [5.357, 5.752, 21.03], [3.067, 1.158, 16.362], [0.302, 7.856, 16.651], [1.694, 0.342, 14.587], [2.641, 4.121, 16.239], [6.741, 2.525, 16.729]]}, "structure_after_r2SCAN": {"cell_angstrom": [10.5, 10.5, 30.0], "elements": "O Si O Si O O Si Si O Si O Si O O O O Si O O O O Si Si O O O Si O O O O O Si O O O O Si O O O O Si O O Si Si Si O O O Si O O Si O O O O O O Si Si O O O O O Si Si Si Si O O O O O Hf O Hf O Hf O O O O Hf O O O Hf O O O Hf Hf O O O O O Hf O O O Hf O O O O O Hf Hf Hf Hf Hf Hf O O Hf O O O O Hf Hf O Hf O O Hf O Hf O O O O Hf Hf Hf O O O O O La O O O O V O V V V O O O O O O O O O O O V La O V", "tags": "11000111100000111010100001100110101010001001010000001100100111111111110012121112111122121221121111122122122212211212212221221212222211112212121111111111111111111111111111", "positions_angstrom": [[2.851, 0.152, 12.68], [7.007, 2.14, 11.251], [5.775, 4.204, 5.586], [0.482, 7.724, 6.229], [7.397, 4.171, 7.596], [2.806, 3.761, 9.991], [5.594, 10.288, 10.893], [4.848, 6.094, 12.26], [6.922, 3.408, 12.216], [7.151, 4.893, 6.149], [1.87, 5.605, 8.465], [2.647, 4.184, 8.475], [4.549, 8.046, 6.487], [10.038, 4.964, 7.461], [7.062, 2.561, 9.69], [7.115, 5.235, 10.375], [6.362, 6.546, 9.828], [0.224, 9.252, 5.685], [7.543, 7.66, 9.756], [6.677, 8.81, 7.6], [0.142, 5.902, 20.216], [1.114, 0.074, 6.138], [10.056, 5.0, 5.83], [2.691, 8.866, 8.39], [0.391, 0.531, 7.506], [1.202, 4.893, 11.864], [2.573, 4.069, 11.554], [0.072, 7.45, 7.805], [1.223, 1.496, 5.356], [10.188, 5.885, 9.969], [9.498, 9.518, 11.528], [8.544, 4.627, 5.325], [2.949, 9.528, 9.858], [0.797, 4.043, 5.349], [2.481, 2.564, 12.116], [3.434, 2.932, 5.641], [6.97, 10.106, 10.052], [5.918, 7.465, 7.118], [4.088, 4.281, 7.74], [10.306, 6.548, 5.347], [4.038, 7.15, 13.146], [8.363, 1.619, 7.691], [0.286, 5.98, 8.485], [0.438, 1.11, 12.152], [2.669, 10.062, 6.191], [9.78, 8.569, 12.831], [9.507, 0.617, 8.313], [7.537, 9.067, 8.946], [5.611, 6.534, 8.411], [2.092, 7.518, 6.177], [8.942, 9.605, 8.418], [4.738, 3.371, 6.543], [8.289, 1.344, 11.835], [9.851, 1.101, 9.808], [7.131, 2.637, 8.081], [1.788, 3.089, 7.603], [9.0, 5.038, 12.189], [5.706, 2.26, 7.314], [6.842, 6.506, 6.181], [10.4, 7.182, 12.279], [5.646, 1.293, 11.455], [9.624, 0.615, 11.326], [7.407, 4.905, 11.943], [5.125, 6.814, 10.832], [6.352, 5.779, 12.84], [3.898, 4.788, 12.13], [4.495, 10.012, 9.765], [2.125, 0.431, 10.18], [2.004, 1.079, 11.674], [10.341, 5.745, 11.578], [1.808, 2.898, 5.965], [3.081, 8.616, 6.825], [1.63, 2.278, 21.062], [1.948, 8.558, 25.096], [0.392, 8.788, 20.305], [5.448, 8.555, 25.092], [4.195, 6.174, 17.325], [7.25, 5.802, 20.872], [1.215, 6.316, 16.221], [3.699, 2.158, 24.658], [1.003, 0.373, 18.87], [3.412, 1.422, 21.01], [3.202, 7.434, 20.606], [3.601, 2.158, 18.902], [3.701, 3.628, 23.267], [7.2, 3.626, 23.276], [9.656, 0.284, 17.388], [1.957, 6.114, 25.04], [8.504, 9.765, 16.023], [0.198, 3.63, 23.279], [7.197, 2.153, 24.662], [5.951, 3.653, 17.224], [6.064, -0.384, 21.208], [8.947, 6.114, 25.047], [5.114, 3.602, 19.136], [0.106, 0.479, 20.797], [3.74, 8.834, 17.891], [6.181, 1.66, 18.778], [2.124, 4.94, 21.478], [1.952, 3.306, 25.088], [7.202, 0.901, 23.076], [0.337, 3.854, 20.649], [3.706, 6.156, 23.082], [0.19, 0.904, 23.081], [8.87, 4.622, 21.461], [5.451, 4.745, 23.564], [0.196, 8.876, 23.282], [7.201, 6.154, 23.085], [6.921, 4.222, 19.744], [3.697, 8.876, 23.275], [8.946, 3.305, 25.096], [1.892, 2.237, 17.667], [4.572, 0.281, 17.944], [3.699, 7.407, 24.668], [5.434, 7.651, 17.717], [0.198, 7.409, 24.675], [8.948, 4.746, 23.572], [2.0, -0.289, 21.411], [5.449, 0.862, 25.028], [7.198, 7.406, 24.672], [3.697, 0.901, 23.076], [6.386, 7.182, 19.484], [7.2, 8.873, 23.278], [5.45, 6.112, 25.041], [2.421, 5.422, 17.656], [0.196, 2.158, 24.666], [8.849, -0.255, 21.497], [5.449, 9.99, 23.559], [0.2, 6.156, 23.09], [8.946, 8.557, 25.1], [1.946, 9.993, 23.565], [5.446, 3.304, 25.088], [7.288, 9.196, 20.042], [8.413, 1.908, 17.107], [8.719, -0.167, 19.068], [0.459, 1.516, 16.449], [1.946, 0.866, 25.032], [8.946, 9.993, 23.566], [2.323, 9.048, 19.508], [1.951, 4.746, 23.566], [5.805, 1.014, 16.32], [8.944, 0.863, 25.039], [5.046, 2.623, 20.98], [3.661, 5.035, 19.497], [9.329, 7.249, 15.776], [7.398, 1.959, 20.997], [5.303, 9.369, 12.222], [2.798, 8.576, 11.176], [6.597, 7.75, 16.025], [6.195, 9.492, 18.325], [10.049, 7.364, 19.822], [0.541, 9.162, 16.696], [3.556, 5.868, 21.087], [8.08, 8.285, 15.317], [3.714, 8.871, 12.811], [1.415, 7.329, 18.464], [9.666, 2.238, 20.359], [3.463, 9.116, 14.434], [0.254, 9.24, 13.883], [8.537, 7.504, 20.722], [8.285, 8.329, 13.563], [1.124, 3.906, 18.802], [9.398, 7.345, 18.202], [3.82, -0.127, 19.805], [5.294, 5.387, 21.454], [3.039, 0.784, 16.754], [0.276, 7.509, 16.964], [1.712, 0.154, 14.832], [2.653, 3.762, 16.695], [6.724, 2.124, 17.156]]}, "run_times": ["melt and quench of 2 cells with the learned potential PET-MAD, 64 runs (170 atoms): 3,049 to 9,246 s each on 4 vCPUs (AMD EPYC).", "r²SCAN relaxation, 128 runs (170 atoms): 120 to 1,245 s each on 16 vCPUs (AMD EPYC, Intel Xeon).", "HSE06 single point, 4 runs (170 atoms): 857 to 1,393 s each on 16 vCPUs (AMD EPYC, Intel Xeon)."]}